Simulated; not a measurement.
{"formula": "TlSnSbO6", "space_group": "P4_2nm", "property": "band gap", "method": {"name": "HSE06, without phonons or spin–orbit coupling, but for the values that name the coupling", "program": "dft", "known_error": "In our tests on 31 oxides and halides of Zn, Cd, Ga, In, Ge, Sn or Sb, HSE06's gap was nearly always narrower than the measured one, by 0.55 eV on average."}, "notes": ["HSE06's band edges were sought on its k-mesh, at points where the ground state's bands lie at or near their edges, and where its own levels pointed to a narrower gap. So a place that symmetry doesn't fix is usually taken from those bands, and is only rough.", "The change that spin–orbit coupling makes to the gap is from HSE06 made self-consistent with it.", "Coordinates of k are in the reciprocal axes of the conventional cell."], "structure": {"cell": {"a": 4.836, "c": 9.74}, "sites": [["Tl", "2a", 0, 0, 0], ["Sn", "2a", 0, 0, 0.3316], ["Sb", "2a", 0, 0, 0.667], ["O", "4c", 0.1792, 0.1792, 0.5044], ["O", "4c", 0.1986, 0.1986, 0.8164], ["O", "4c", 0.2084, 0.2084, 0.1776]], "relaxed_in": "r²SCAN", "starting_structure": "a calculated one from the Alexandria database"}, "values": {"band_gap_eV": 1.69, "gap_type": "indirect", "valence_top_at": "near k = (0.47, 0, 0)", "conduction_bottom_at": "Γ", "least_direct_gap_eV": 1.76, "least_direct_gap_at": "Γ", "band_gap_with_spin_orbit_eV": 1.67, "least_direct_gap_with_spin_orbit_eV": 1.78}, "ground_state": {"method": "r²SCAN", "program": "dft", "energy_above_hull_meV_per_atom": 25, "band_gap_eV": 0.7, "band_gap_with_spin_orbit_eV": 0.72, "magnetic_order": "none"}, "run_times": {"this_property": ["HSE06 single point with band energies, 2 runs (18 atoms): 17 s (16 k-points, bands at 1 k-point) and 50 s (64 k-points, bands at 2 k-points) on 16 vCPUs (Intel Xeon).", "HSE06+SOC single point with band energies (18 atoms, 16 k-points, bands at 1 k-point): 76 s on 16 vCPUs (Intel Xeon).", "Together these used 38 vCPU-minutes."]}}